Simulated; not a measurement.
{"defect": "interstitial O", "place": "2.4 Å into the amorphous In₃GaZn₂O₈ from interface 1, amorphous In₃GaZn₂O₈ under amorphous Al₂O₃", "stack": "amorphous Al₂O₃ on amorphous In₃GaZn₂O₈", "series": ["interstitial O in a stack of amorphous Al₂O₃ on amorphous In₃GaZn₂O₈, by its depth at interface 1, amorphous In₃GaZn₂O₈ under amorphous Al₂O₃"], "model": "The clean cell has 270 atoms and is 11.0 × 11.0 Å in the plane. It repeats 15 Å of amorphous In₃GaZn₂O₈ and 12 Å of amorphous Al₂O₃, with no vacuum. The periodic stack has 15 Å of amorphous In₃GaZn₂O₈ and 12 Å of amorphous Al₂O₃, with two abrupt interfaces and no hydrogen. Both glasses were melted and quenched together, with walls to keep their cations from mixing, on the learned potential NEP89, and then annealed on the learned potential PET-MAD, while a restraint kept the layers from polarising along the normal. This one was chosen from 8 that r²SCAN relaxed, by their energies, gaps, built-in fields and odd coordinations. It was quenched as InGaZnO₄, and In then replaced half of the Ga, evenly in depth and on the sites with more neighbours. r²SCAN aged it by keeping whichever of 882 local disturbances lowered it, and relaxed its atoms and its period at a fixed area. The glass rearranged on that replacement, with atoms moving by up to 2.1 Å, so a site may have other neighbours than in the InGaZnO₄ stack. It is one model of many possible local structures.", "method": "Plane-wave PAW DFT in our DFT code, with waves that fade out about a cutoff of 510 eV and end at 561, the one k-point (¼, ¼, ¼) and 0.01 eV of Gaussian smearing. The meta-GGA r²SCAN and the screened hybrid HSE06 each relaxed all the atoms, at a fixed lattice. The learned potential PET-MAD, which knows no charge, relaxed 78 starts near this site and proposed 32 forms. Rough neutral single points, and then the relaxed states' orbitals, suggested which charges could be stable with the Fermi level between about -0.1 and 2.5 eV on HSE06's scale below. No charge past ±4 was tried, nor past ±2 in a cell that differs from the clean one only by an O atom or an added H. r²SCAN relaxed the likeliest forms, and some that were built by rule, with the charge +2, +1, 0, −1 or −2. In each charge that it held, it also relaxed any new form among the lowest two that another learned potential found from those forms and 32 or more distortions. That search had two rounds, whose starts and forms are counted together, repeats included. The second had more and other distortions, and handed up to twice as many forms to r²SCAN. In the end, in the model of the images, one Gaussian and its dipole were replaced, unless that gave a lower energy, by three Gaussian charges of either sign, at the defect's centre and 4 Å above and below it, which add up to its own and are fitted to the far atoms' potential. The forms were then ranked again. HSE06 relaxed the lowest of them and further starts, with the charge +2, +1, 0, −1 or −2. Each charge's lowest state was then solved again, in every functional, with a free spin and a search for lower electronic states. A charge counts only if it stays at the defect. Its periodic images are removed by this study's own solution of Komsa and Pasquarello's model, with a Gaussian charge and a fitted dipole between layers of calculated permittivity, lined up at the far atoms. As a check, HSE06 relaxed each state again in a cell of twice the area, without that search. A layer's band edges are calculated apart, in the same functional on a k-mesh, and lined up by the potential at its inner atoms. They are the bulk material's, and lack a thin layer's confinement, though a monolayer's are those of the lone sheet. A crystal's have r²SCAN's shift from spin–orbit coupling, which nothing else has, and a glass's lie in the tails of its bands. No energy has vibrations or temperature.", "known_errors": "Against 10 measured levels of dangling bonds at Si and SiC under SiO₂, HSE06 was 0.58 eV off on average (28% of the gap). That failed our check, as it did no better between like cases than predicting no change. On Si its +1/0 levels were on average 0.31 eV too low (28%), and its 0/−1 levels 0.13 eV too high (12%). On SiC those of a C adatom over a second-layer C, which may not be the measured centre, were 2.01 eV too high (62%). Against 46 measured levels of main-group defects in bulk crystals, placed in the middle of such stacks' channels, HSE06 gave a value for 43, and was 0.13 eV off on average (7% of the gap). That missed our marks, but beat predicting no change between like cases. Against 24 measured levels of transition metals placed likewise, HSE06 was 0.18 eV off on average (13% of the gap). That passed our check. Against 9 measured levels in insulators, which are less surely assigned, HSE06 gave a value for 7, and was 0.54 eV off on average (8% of the insulator's calculated gap), mostly too low. That missed our marks, but beat predicting no change between like cases. Against 36 measured valence offsets at insulators, HSE06 was 0.73 eV off on average (36% of their size), mostly too low. That missed our marks, but beat predicting no change between like cases. HSE06's isotropic hyperfine couplings were a median of 22% from 9 measured ones. That missed our marks, but beat predicting no change between like cases. A 4×4 k-mesh moved r²SCAN's formation energies of seven defects by up to 0.03 eV (about 1%) in a stack on Si that is 12 Å wide, and a Si vacancy's by 0.18 eV (about 5%) in one of 11 Å. The search for forms had one round unless the method says two, and it can miss a lower one, above all in a glass. After one round, a harder search put some charge over 0.1 eV lower in r²SCAN in 18 of 70 random defects, by 0.55 eV on average (19% of those formation energies) and up to 1.3. After two, a third round did so in 8 of 50 others, by 0.47 eV on average (23% of those formation energies) and up to 1.0. A state with fewer than two unpaired electrons had our DFT code's light search for lower electronic states, and its standard one lowered none of 180 such states. In 139 defects, VASP's r²SCAN levels on the same structures differed by 0.02 eV on average (0.8% of the first layer's HSE06 gap).", "notes": ["In HSE06's charge +1 and 0 the added atom has pushed one of the stack's own over 2 Å away. The place given is the added atom's, and the trap may lie several Å from it.", "In a cell of twice the area, charge +2 relaxed to other bonds, which is part of its change there.", "In HSE06's charge −2 the atoms that have moved or rebonded reach nearly or right across the cell, so that form may need its own periodic images. ", "A level within about 1 eV of an edge of amorphous In₃GaZn₂O₈ may be that of a carrier which the glass traps by itself, beside the defect.", "In charge +2 it lies 0.8 Å into the amorphous In₃GaZn₂O₈ from interface 1, amorphous In₃GaZn₂O₈ under amorphous Al₂O₃.", "In charge −1 it lies 0.0 Å into the amorphous Al₂O₃ from interface 1, amorphous In₃GaZn₂O₈ under amorphous Al₂O₃.", "In charge −2 it lies 0.9 Å into the amorphous In₃GaZn₂O₈ from interface 1, amorphous In₃GaZn₂O₈ under amorphous Al₂O₃.", "In HSE06 the valence band of amorphous Al₂O₃ reaches into the gap of amorphous In₃GaZn₂O₈, to 0.16 eV, so a level or a Fermi level under that lies in that band.", "At a level outside the gap of amorphous In₃GaZn₂O₈, one of the two charges would in time give its carrier to those bands. It stays at the defect here, since this thin cell's gap is wider or its own atoms hold it."], "conventions": "Edges, levels and orbitals count from each functional's own valence edge of amorphous In₃GaZn₂O₈, where that layer comes nearest to the defect. A formation energy has the Fermi level there, and exchanges atoms with O₂ molecules. Atoms keep their numbers in the clean stack. The near atoms' places count from the defect's centre, with z across the layers. Each is at its periodic image nearest that, so a bond may cross the cell's edge. An IAO charge is an atom's charge in our DFT code's intrinsic atomic orbitals. A distortion includes any shift of whole layers against each other, which so small a cell can exaggerate.", "band_edges_eV": {"HSE06": {"amorphous In₃GaZn₂O₈": {"valence": 0.0, "conduction": 2.26}, "amorphous Al₂O₃": {"valence": 0.16, "conduction": 5.59}}, "HISS": {"amorphous In₃GaZn₂O₈": {"valence": 0.0, "conduction": 3.19}, "amorphous Al₂O₃": {"valence": 0.07, "conduction": 6.58}}, "TASK": {"amorphous In₃GaZn₂O₈": {"valence": 0.0, "conduction": 2.07}, "amorphous Al₂O₃": {"valence": 0.04, "conduction": 6.16}}, "r²SCAN": {"amorphous In₃GaZn₂O₈": {"valence": 0.0, "conduction": 1.18}, "amorphous Al₂O₃": {"valence": 0.15, "conduction": 4.52}}}, "lowest held charges as the Fermi level rises through the gap of amorphous In₃GaZn₂O₈": {"HSE06": ["+2", "+1", "0", "−2"], "HISS": ["+2", "+1", "0", "−2"], "TASK": ["+1", "0", "−2"], "r²SCAN": ["+1", "0", "−2"]}, "charge_transition_levels": [{"charges": "+2/+1", "eV": {"HSE06": 0.21, "HISS": 0.37, "TASK": -0.77, "r²SCAN": -0.63}, "against amorphous In₃GaZn₂O₈": {"in the gap": ["HSE06", "HISS"], "under the valence edge": ["TASK", "r²SCAN"]}, "in_HSE06": {"both_charges_can_be_the_lowest": true, "mass_weighted_distortion_angstrom_root_u": 23.0, "note": "The two charges differ in their bonds, so the distortion and any relaxation energy include that rebonding, which may have a barrier.", "from the edges of amorphous In₃GaZn₂O₈, eV": {"over_valence": 0.21, "under_conduction": 2.06}, "from the edges of amorphous Al₂O₃, eV": {"over_valence": 0.05, "under_conduction": 5.39}, "eV in a cell of twice the area": 0.2}}, {"charges": "+1/0", "eV": {"HSE06": 1.09, "HISS": 1.53, "TASK": 0.15, "r²SCAN": 0.23}, "against amorphous In₃GaZn₂O₈": {"in the gap": ["HSE06", "HISS", "TASK", "r²SCAN"]}, "in_HSE06": {"both_charges_can_be_the_lowest": true, "note": "The two charges differ in their bonds, so the distortion and any relaxation energy include that rebonding, which may have a barrier.", "from the edges of amorphous In₃GaZn₂O₈, eV": {"over_valence": 1.09, "under_conduction": 1.18}, "from the edges of amorphous Al₂O₃, eV": {"over_valence": 0.93, "under_conduction": 4.51}, "at the fixed atoms of charge +1": {"vertical_level_eV": 2.8, "relaxation_energy_eV": 1.71}, "eV in a cell of twice the area": 1.1}}, {"charges": "0/−1", "eV": {"HSE06": 2.27, "HISS": 2.96, "TASK": 0.57, "r²SCAN": 0.94}, "against amorphous In₃GaZn₂O₈": {"over the conduction edge": ["HSE06"], "in the gap": ["HISS", "TASK", "r²SCAN"]}, "in_HSE06": {"both_charges_can_be_the_lowest": false, "mass_weighted_distortion_angstrom_root_u": 18.0, "note": "The two charges differ in their bonds, so the distortion and any relaxation energy include that rebonding, which may have a barrier.", "from the edges of amorphous In₃GaZn₂O₈, eV": {"over_valence": 2.27, "under_conduction": 0.0}, "from the edges of amorphous Al₂O₃, eV": {"over_valence": 2.11, "under_conduction": 3.33}, "eV in a cell of twice the area": 2.14}}, {"charges": "0/−2", "eV": {"HSE06": 1.59, "HISS": 2.12, "TASK": 0.31, "r²SCAN": 0.56}, "against amorphous In₃GaZn₂O₈": {"in the gap": ["HSE06", "HISS", "TASK", "r²SCAN"]}, "in_HSE06": {"both_charges_can_be_the_lowest": true, "mass_weighted_distortion_angstrom_root_u": 29.1, "note": "The two charges differ in their bonds, so the distortion and any relaxation energy include that rebonding, which may have a barrier.", "from the edges of amorphous In₃GaZn₂O₈, eV": {"over_valence": 1.59, "under_conduction": 0.68}, "from the edges of amorphous Al₂O₃, eV": {"over_valence": 1.43, "under_conduction": 4.01}}}, {"charges": "−1/−2", "eV": {"HSE06": 0.9, "HISS": 1.27, "TASK": 0.06, "r²SCAN": 0.18}, "against amorphous In₃GaZn₂O₈": {"in the gap": ["HSE06", "HISS", "TASK", "r²SCAN"]}, "in_HSE06": {"both_charges_can_be_the_lowest": false, "mass_weighted_distortion_angstrom_root_u": 29.1, "note": "The two charges differ in their bonds, so the distortion and any relaxation energy include that rebonding, which may have a barrier.", "from the edges of amorphous In₃GaZn₂O₈, eV": {"over_valence": 0.9, "under_conduction": 1.36}, "from the edges of amorphous Al₂O₃, eV": {"over_valence": 0.75, "under_conduction": 4.69}, "at the fixed atoms of charge −1": {"vertical_level_eV": 3.43, "relaxation_energy_eV": 2.53}}}], "U = E(q+1) + E(q−1) − 2E(q), in eV, by q": {"+1": {"HSE06": 0.88, "HISS": 1.15, "TASK": 0.93, "r²SCAN": 0.86}, "0": {"HSE06": 1.18, "HISS": 1.44, "TASK": 0.42, "r²SCAN": 0.71}, "−1": {"HSE06": -1.36, "HISS": -1.69, "TASK": -0.52, "r²SCAN": -0.76}}, "charge_states": [{"charge": "+2", "formation_energy_eV": {"HSE06": -0.03, "HISS": -0.81, "r²SCAN": 1.61}, "in_HSE06": {"net_spin_moment_mu_B": 0, "atoms": [{"atom": "O271", "bonds_angstrom": {"O83": 1.415, "O253": 1.425}, "bond_angles_degrees": [102.7], "iao_charge": 0.01}, {"atom": "Ga8", "bonds_angstrom": {"O117": 1.853, "O130": 1.892, "O204": 1.915, "O253": 1.936, "O218": 2.073}, "iao_charge": 1.06, "iao_charge_in_the_clean_stack": 1.11}, {"atom": "O83", "bonds_angstrom": {"O271": 1.415, "Al168": 2.097, "In12": 2.131}, "bond_angles_degrees": [92.3, 100.4, 114.5], "iao_charge": -0.4, "iao_charge_in_the_clean_stack": -0.83}, {"atom": "In31", "bonds_angstrom": {"O112": 1.993, "O130": 2.016, "O70": 2.057, "O206": 2.101}, "bond_angles_degrees": [85.6, 103.9, 105.9, 113.4, 121.2, 127.2], "iao_charge": 1.23, "iao_charge_in_the_clean_stack": 1.25}, {"atom": "O117", "bonds_angstrom": {"Ga8": 1.853, "Ga7": 2.094, "In25": 2.36, "In39": 2.405}, "bond_angles_degrees": [95.4, 96.3, 96.9, 97.0, 127.2, 151.0], "iao_charge": -0.79, "iao_charge_in_the_clean_stack": -0.82}, {"atom": "In40", "bonds_angstrom": {"O105": 2.094, "O78": 2.13, "O103": 2.163, "O246": 2.182, "O90": 2.188}, "iao_charge": 1.27, "iao_charge_in_the_clean_stack": 1.28}, {"atom": "O130", "bonds_angstrom": {"Ga8": 1.892, "Al149": 1.916, "In31": 2.016}, "bond_angles_degrees": [98.5, 108.7, 123.6], "iao_charge": -0.81, "iao_charge_in_the_clean_stack": -0.88}, {"atom": "Zn53", "bonds_angstrom": {"O218": 1.869, "O81": 1.887, "O129": 1.962}, "bond_angles_degrees": [97.2, 116.8, 142.6], "iao_charge": 1.52, "iao_charge_in_the_clean_stack": 1.53}], "new_bonds_angstrom": {"Ga7–O117": 2.09, "Ga8–O130": 1.89, "Ga8–O218": 2.07, "Ga18–O129": 2.09, "In39–O117": 2.4, "Zn59–O138": 2.22, "O82–Al149": 1.92, "O83–O271": 1.41, "O253–O271": 1.43}, "broken_bonds_angstrom": {"Ga8–O83": 2.78, "In31–O117": 3.61, "In40–O130": 2.57, "Zn53–O253": 2.4, "O82–Al171": 2.81, "O82–Al176": 3.15}, "largest_move_of_a_host_atom_angstrom": {"within 5 Å": 1.15, "beyond": 0.9}, "included_correction_for_periodic_images_eV": 0.42, "near_atoms_angstrom": {"O253": [-0.3, -0.12, 0.33], "O271": [0.21, -0.4, 1.63], "Ga18": [0.72, 1.4, -0.72], "O129": [0.92, -0.21, -2.03], "Zn53": [-0.83, -1.05, -1.81], "Ga8": [-2.16, 0.39, 0.55], "O83": [-0.68, -1.38, 2.11], "O246": [0.49, 2.57, 0.69], "O218": [-2.28, 0.09, -1.5], "O78": [-0.55, 2.37, -1.74], "O193": [3.13, -0.21, 0.45], "O204": [-1.97, 0.97, 2.37], "O74": [1.51, -2.9, -0.26], "O85": [2.33, 1.95, -1.52], "In12": [0.23, -3.14, 1.35], "O130": [-2.59, 2.22, 0.36], "O117": [-3.52, -0.85, 0.76], "O81": [-0.38, -2.74, -2.54], "In40": [-0.84, 3.96, -0.35], "Al149": [-2.35, 2.76, 2.18], "In39": [-4.09, -1.01, -1.57], "Ga7": [-3.31, -2.91, 1.06], "Al168": [-0.34, -1.96, 4.1], "O105": [-1.69, 4.31, 1.53], "In31": [-4.34, 2.38, -0.63], "In25": [-4.07, -0.3, 2.99], "O103": [0.94, 4.86, -1.2], "O206": [-3.76, 2.61, -2.64], "O70": [-5.35, 0.7, -1.28], "O90": [-1.72, -5.5, -1.64], "O112": [-5.47, 3.61, 0.45]}}, "change of HSE06's formation energy in a cell of twice the area, eV": 0.0, "higher_forms_without_the_electronic_search": {"HSE06": [{"eV_higher": 0.03, "net_spin_moment_mu_B": 0, "new_bonds_angstrom": {"Ga7–O117": 2.1, "Ga8–O130": 1.89, "Ga8–O218": 2.07, "Ga8–O271": 1.94, "Ga18–O129": 2.09, "Ga18–O271": 2.11, "In39–O117": 2.4, "Zn59–O138": 2.22, "O82–Al149": 1.92, "O83–O253": 1.42, "O253–O271": 1.43}, "broken_bonds_angstrom": {"Ga8–O83": 2.78, "Ga8–O253": 2.72, "Ga18–O253": 3.0, "In31–O117": 3.61, "In40–O130": 2.57, "Zn53–O253": 3.66, "O82–Al171": 2.81, "O82–Al176": 3.15}}], "r²SCAN": [{"eV_higher": 0.05, "net_spin_moment_mu_B": 0, "new_bonds_angstrom": {"Ga7–O117": 2.12, "Ga8–O130": 1.91, "Ga8–O218": 2.05, "Ga8–O271": 1.94, "Ga18–O271": 2.1, "In39–O117": 2.4, "Zn59–O138": 2.22, "O82–Al149": 1.92, "O83–O253": 1.45, "O253–O271": 1.46}, "broken_bonds_angstrom": {"Ga8–O83": 2.78, "Ga8–O253": 2.73, "Ga18–O253": 3.02, "In31–O117": 3.61, "In40–O130": 2.5, "Zn53–O253": 3.76, "O82–Al171": 2.81, "O82–Al176": 3.15}}, {"eV_higher": 0.14, "net_spin_moment_mu_B": 0, "new_bonds_angstrom": {"Ga7–O117": 2.0, "Ga8–O130": 1.87, "Ga8–O218": 2.2, "Ga8–O271": 1.83, "Ga18–O271": 1.85, "Zn53–O271": 1.97, "O82–Al149": 1.8, "O83–O253": 1.44, "O115–Al182": 2.04, "O134–Al171": 2.04, "O204–O253": 1.41}, "broken_bonds_angstrom": {"Ga8–O83": 2.7, "Ga8–O253": 2.67, "Ga18–O129": 2.71, "Ga18–O253": 3.41, "In31–O117": 3.54, "In40–O130": 3.17, "Zn53–O253": 4.29, "O82–Al171": 2.67, "O82–Al176": 3.18, "Al149–O204": 2.69}}, {"eV_higher": 0.24, "net_spin_moment_mu_B": 0, "new_bonds_angstrom": {"Ga8–O130": 2.0, "Ga8–O271": 2.1, "In12–O271": 2.17, "O82–Al149": 2.08, "O83–O271": 1.34}, "broken_bonds_angstrom": {"Ga8–O83": 2.76, "In12–O83": 2.86, "Ga18–O129": 2.71, "O82–Al176": 2.79}}, {"eV_higher": 0.63, "net_spin_moment_mu_B": 0, "new_bonds_angstrom": {"Ga7–O117": 2.0, "Ga8–O130": 1.89, "Ga8–O271": 1.84, "Ga18–O271": 1.93, "Zn53–O271": 1.99, "O82–Al149": 1.98, "O83–O253": 1.25, "O115–Al182": 2.14, "O134–Al171": 2.07}, "broken_bonds_angstrom": {"Ga8–O83": 2.72, "Ga8–O253": 3.77, "Ga18–O253": 3.49, "In31–O117": 3.74, "In40–O130": 2.66, "Zn53–O253": 4.43, "O82–Al171": 2.35, "O82–Al176": 2.82, "O83–Al168": 2.87}}]}}, {"charge": "+1", "formation_energy_eV": {"HSE06": 0.17, "HISS": -0.44, "r²SCAN": 0.98}, "in_HSE06": {"net_spin_moment_mu_B": 1, "atoms": [{"atom": "O271", "bonds_angstrom": {"Ga8": 1.77, "Ga18": 1.837, "Zn53": 1.997}, "bond_angles_degrees": [101.5, 118.3, 118.5], "iao_charge": -0.88}, {"atom": "O253", "bonds_angstrom": {"O117": 1.304, "Ga8": 1.983}, "bond_angles_degrees": [117.4], "iao_charge": -0.17, "iao_charge_in_the_clean_stack": -0.9}, {"atom": "O117", "bonds_angstrom": {"O253": 1.304, "In25": 2.351}, "bond_angles_degrees": [106.3], "iao_charge": -0.25, "iao_charge_in_the_clean_stack": -0.82}, {"atom": "Ga8", "bonds_angstrom": {"O271": 1.77, "O204": 1.786, "O83": 1.802, "O253": 1.983}, "bond_angles_degrees": [86.5, 99.3, 105.0, 107.8, 110.9, 135.8], "iao_charge": 1.15, "iao_charge_in_the_clean_stack": 1.11}, {"atom": "Ga18", "bonds_angstrom": {"O271": 1.837, "O246": 1.841, "O85": 1.854, "O78": 1.898}, "bond_angles_degrees": [94.7, 101.3, 102.6, 108.1, 113.1, 131.2], "iao_charge": 1.06, "iao_charge_in_the_clean_stack": 1.06}, {"atom": "In31", "bonds_angstrom": {"O130": 1.988, "O70": 2.04, "O112": 2.079, "O206": 2.15}, "bond_angles_degrees": [85.2, 97.5, 99.9, 111.0, 113.4, 144.6], "iao_charge": 1.23, "iao_charge_in_the_clean_stack": 1.25}, {"atom": "Zn53", "bonds_angstrom": {"O218": 1.883, "O129": 1.948, "O271": 1.997, "O81": 2.028}, "bond_angles_degrees": [82.3, 89.8, 105.8, 115.7, 125.7, 133.4], "iao_charge": 1.53, "iao_charge_in_the_clean_stack": 1.53}], "new_bonds_angstrom": {"Ga8–O271": 1.77, "Ga18–O271": 1.84, "Zn53–O271": 2.0, "O117–O253": 1.3}, "broken_bonds_angstrom": {"Ga8–O117": 2.83, "Ga18–O253": 4.31, "In31–O117": 2.62, "Zn53–O253": 3.04}, "largest_move_of_a_host_atom_angstrom": {"within 5 Å": 2.58, "beyond": 0.24}, "hirshfeld_spins": {"O253": 0.49, "O117": 0.39}, "hyperfine_couplings_MHz": [{"atom": "O253", "isotope": "O-17", "isotropic": -52.1, "principal_values": [-238.2, 39.0, 43.0]}, {"atom": "O117", "isotope": "O-17", "isotropic": -33.6, "principal_values": [-181.8, 38.6, 42.3]}, {"atom": "In25", "isotope": "In-115", "isotropic": 5.8, "principal_values": [-3.6, -1.4, 22.4]}, {"atom": "O83", "isotope": "O-17", "isotropic": -6.4, "principal_values": [-13.9, -2.6, -2.5]}], "included_correction_for_periodic_images_eV": 0.08, "near_atoms_angstrom": {"O271": [0.08, 0.0, 0.01], "Ga8": [-0.94, 0.11, 1.45], "Ga18": [0.75, 1.56, -0.71], "Zn53": [-0.65, -0.91, -1.61], "O129": [1.06, -0.38, -2.37], "O253": [-2.57, -0.78, 0.76], "O83": [-0.62, -1.42, 2.35], "O246": [0.55, 2.76, 0.67], "O218": [-2.31, -0.08, -1.96], "O78": [-0.49, 2.43, -1.85], "O193": [3.22, -0.22, 0.43], "O204": [-1.45, 1.41, 2.56], "O74": [1.5, -2.9, -0.22], "In12": [0.27, -3.05, 1.44], "O130": [-2.42, 2.4, 0.22], "O85": [2.35, 1.92, -1.57], "O81": [-0.42, -2.76, -2.39], "O117": [-3.7, -0.16, 0.91], "In31": [-4.17, 1.92, -0.6], "O206": [-3.8, 2.54, -2.63], "In25": [-4.24, -0.33, 3.19], "O70": [-5.26, 0.41, -1.44], "O112": [-5.33, 3.31, 0.4]}}, "change of HSE06's formation energy in a cell of twice the area, eV": -0.01, "higher_forms_without_the_electronic_search": {"r²SCAN": [{"eV_higher": 0.23, "net_spin_moment_mu_B": 1, "new_bonds_angstrom": {"Ga8–O130": 2.03, "Ga8–O271": 2.13, "In12–O271": 2.2, "O83–O271": 1.32}, "broken_bonds_angstrom": {"Ga8–O83": 2.77, "In12–O83": 2.9, "Ga18–O129": 2.64}}, {"eV_higher": 0.55, "net_spin_moment_mu_B": 1, "new_bonds_angstrom": {"Ga8–O271": 1.9, "Zn53–O271": 2.04, "O253–O271": 1.38}, "broken_bonds_angstrom": {"Ga8–O253": 2.53, "Zn53–O253": 3.01}}, {"eV_higher": 0.6, "net_spin_moment_mu_B": 1, "new_bonds_angstrom": {"Ga8–O130": 2.05, "Ga8–O271": 1.8, "In12–O253": 2.34, "Ga18–O271": 1.9, "Zn53–O271": 1.98, "O83–O253": 1.43}, "broken_bonds_angstrom": {"Ga8–O83": 2.37, "Ga8–O253": 2.7, "Ga18–O253": 3.5, "Zn53–O253": 3.89}}, {"eV_higher": 0.71, "net_spin_moment_mu_B": 1, "new_bonds_angstrom": {"O253–O271": 1.42}}]}}, {"charge": "0", "formation_energy_eV": {"HSE06": 1.26, "HISS": 1.09, "r²SCAN": 1.21}, "in_HSE06": {"net_spin_moment_mu_B": 0, "atoms": [{"atom": "O271", "bonds_angstrom": {"Ga8": 1.794, "Ga18": 1.832, "Zn53": 1.974}, "bond_angles_degrees": [102.2, 113.8, 122.7], "iao_charge": -0.89}, {"atom": "Ga8", "bonds_angstrom": {"O271": 1.794, "O83": 1.813, "O204": 1.819, "O253": 1.879}, "bond_angles_degrees": [97.1, 103.0, 104.5, 107.1, 116.3, 124.6], "iao_charge": 1.14, "iao_charge_in_the_clean_stack": 1.11}, {"atom": "O117", "bonds_angstrom": {"O253": 1.444, "In25": 2.128, "In31": 2.37}, "bond_angles_degrees": [110.1, 113.2, 133.9], "iao_charge": -0.45, "iao_charge_in_the_clean_stack": -0.82}, {"atom": "Ga18", "bonds_angstrom": {"O271": 1.832, "O246": 1.832, "O85": 1.868, "O78": 1.901}, "bond_angles_degrees": [94.6, 99.7, 105.6, 106.6, 112.6, 131.7], "iao_charge": 1.06, "iao_charge_in_the_clean_stack": 1.06}, {"atom": "O253", "bonds_angstrom": {"O117": 1.444, "Ga8": 1.879}, "bond_angles_degrees": [104.0], "iao_charge": -0.45, "iao_charge_in_the_clean_stack": -0.9}, {"atom": "Zn53", "bonds_angstrom": {"O218": 1.876, "O129": 1.955, "O271": 1.974, "O81": 2.038}, "bond_angles_degrees": [84.0, 89.7, 108.2, 111.7, 124.4, 135.2], "iao_charge": 1.53, "iao_charge_in_the_clean_stack": 1.53}], "new_bonds_angstrom": {"Ga8–O271": 1.79, "Ga18–O271": 1.83, "Zn53–O271": 1.97, "O117–O253": 1.44}, "broken_bonds_angstrom": {"Ga8–O117": 2.63, "Ga18–O253": 4.36, "Zn53–O253": 3.06}, "largest_move_of_a_host_atom_angstrom": {"within 5 Å": 2.7, "beyond": 0.22}, "localised_orbitals": [{"eV": -0.03, "spin": "both", "filling": 1.0, "share_on_the_near_atoms": 0.41, "largest_shares": {"O117": 0.41, "O253": 0.26}}], "included_correction_for_periodic_images_eV": 0.0, "near_atoms_angstrom": {"O271": [0.0, 0.0, 0.0], "Ga8": [-1.18, -0.01, 1.36], "Ga18": [0.7, 1.55, -0.69], "Zn53": [-0.64, -0.93, -1.62], "O129": [1.1, -0.42, -2.35], "O83": [-0.62, -1.41, 2.37], "O253": [-2.71, -0.84, 0.64], "O246": [0.54, 2.8, 0.64], "O78": [-0.5, 2.43, -1.87], "O218": [-2.27, -0.15, -2.13], "O204": [-1.46, 1.38, 2.49], "O193": [3.18, -0.21, 0.45], "O74": [1.5, -2.9, -0.22], "In12": [0.27, -3.03, 1.45], "O85": [2.31, 1.9, -1.56], "O130": [-2.44, 2.46, 0.18], "O81": [-0.41, -2.79, -2.41], "O117": [-3.79, 0.03, 1.05], "In31": [-4.2, 1.8, -0.47], "In25": [-4.24, -0.29, 3.11]}}, "change of HSE06's formation energy in a cell of twice the area, eV": 0.01, "higher_forms_without_the_electronic_search": {"HSE06": [{"eV_higher": 0.11, "net_spin_moment_mu_B": 0, "new_bonds_angstrom": {"In12–O271": 2.05, "Zn44–O271": 2.09, "O74–O271": 1.45}, "broken_bonds_angstrom": {"In12–O74": 2.73, "Zn44–O74": 2.8}}], "r²SCAN": [{"eV_higher": 0.09, "net_spin_moment_mu_B": 0, "new_bonds_angstrom": {"In12–O271": 2.06, "Zn44–O271": 2.08, "O74–O271": 1.49}, "broken_bonds_angstrom": {"In12–O74": 2.69, "Zn44–O74": 2.85}}, {"eV_higher": 0.14, "net_spin_moment_mu_B": 0, "new_bonds_angstrom": {"In12–O271": 2.24, "Zn53–O271": 1.94, "O253–O271": 1.51}, "broken_bonds_angstrom": {"Zn53–O253": 2.73}}, {"eV_higher": 0.18, "net_spin_moment_mu_B": 0, "new_bonds_angstrom": {"Ga11–O271": 1.92, "Ga18–O271": 2.23, "O193–O271": 1.52}}, {"eV_higher": 0.34, "net_spin_moment_mu_B": 0, "new_bonds_angstrom": {"In12–O271": 2.01, "Zn53–O271": 2.11, "O74–O271": 1.48}, "broken_bonds_angstrom": {"In12–O74": 2.71}}, {"eV_higher": 0.46, "net_spin_moment_mu_B": 0, "new_bonds_angstrom": {"Ga8–O130": 2.2, "Ga8–O271": 1.94, "In12–O271": 2.1, "O83–O271": 1.46}, "broken_bonds_angstrom": {"Ga8–O83": 2.71, "In12–O83": 2.8, "Ga18–O129": 2.76}}, {"eV_higher": 0.83, "net_spin_moment_mu_B": 2, "new_bonds_angstrom": {"In12–O271": 2.15, "Zn44–O271": 2.08, "O122–Al146": 1.91, "Al178–O271": 1.77}, "broken_bonds_angstrom": {"O122–Al178": 3.53}}]}}, {"charge": "−1", "formation_energy_eV": {"HSE06": 3.53, "HISS": 4.05, "r²SCAN": 2.15}, "in_HSE06": {"net_spin_moment_mu_B": 1, "atoms": [{"atom": "O271", "bonds_angstrom": {"Al178": 1.769, "Zn44": 2.133, "In12": 2.152}, "bond_angles_degrees": [93.0, 97.9, 160.4], "iao_charge": -0.75}, {"atom": "O259", "bonds_angstrom": {"Al168": 1.791, "Al180": 1.879, "In12": 2.321}, "bond_angles_degrees": [90.0, 97.2, 160.2], "iao_charge": -0.7, "iao_charge_in_the_clean_stack": -0.9}, {"atom": "O122", "bonds_angstrom": {"Al183": 1.764, "Al146": 1.886, "In25": 2.16}, "bond_angles_degrees": [95.0, 112.0, 150.4], "iao_charge": -0.88, "iao_charge_in_the_clean_stack": -0.89}, {"atom": "Al178", "bonds_angstrom": {"O264": 1.744, "O262": 1.765, "O271": 1.769, "O101": 1.772}, "bond_angles_degrees": [96.7, 98.7, 100.6, 115.7, 118.9, 121.7], "iao_charge": 1.3, "iao_charge_in_the_clean_stack": 1.33}], "new_bonds_angstrom": {"In12–O271": 2.15, "Zn44–O271": 2.13, "O122–Al146": 1.89, "Al178–O271": 1.77}, "broken_bonds_angstrom": {"O122–Al178": 3.55}, "largest_move_of_a_host_atom_angstrom": {"within 5 Å": 1.01, "beyond": 0.93}, "hirshfeld_spins": {"O271": 0.47, "O259": 0.41}, "hyperfine_couplings_MHz": [{"atom": "O271", "isotope": "O-17", "isotropic": -72.7, "principal_values": [-242.4, 11.8, 12.4]}, {"atom": "O259", "isotope": "O-17", "isotropic": -84.7, "principal_values": [-235.2, -10.4, -8.7]}, {"atom": "Zn44", "isotope": "Zn-67", "isotropic": -13.0, "principal_values": [-16.6, -15.1, -7.2]}, {"atom": "O264", "isotope": "O-17", "isotropic": -2.1, "principal_values": [-11.0, 2.3, 2.5]}], "localised_orbitals": [{"eV": 3.05, "spin": "down", "filling": 0.0, "share_on_the_near_atoms": 0.89, "largest_shares": {"O271": 0.41, "O259": 0.36}}], "included_correction_for_periodic_images_eV": 0.08, "near_atoms_angstrom": {"O253": [-0.19, -0.01, 0.04], "Ga18": [0.67, 1.49, -0.65], "Ga8": [-1.49, 0.11, 1.31], "Zn53": [-0.68, -0.97, -1.6], "O129": [1.06, -0.39, -2.29], "O83": [-1.07, -1.4, 2.29], "O246": [0.63, 2.82, 0.62], "O218": [-2.35, -0.13, -1.95], "O78": [-0.51, 2.42, -1.82], "O193": [3.13, -0.13, 0.46], "O204": [-1.31, 1.57, 2.42], "In12": [0.15, -2.89, 1.39], "O74": [1.37, -2.9, -0.33], "O85": [2.29, 1.89, -1.53], "O271": [1.76, -1.89, 2.4], "O130": [-2.48, 2.68, 0.2], "Zn44": [3.05, -2.01, 0.71], "O81": [-0.44, -2.77, -2.46], "Al168": [-0.64, -1.78, 3.98], "O101": [2.91, 0.24, 3.65], "O259": [0.54, -3.09, 3.66], "Al178": [3.0, -1.53, 3.62], "In25": [-4.2, -0.37, 2.95], "O264": [4.38, -1.71, 2.57], "Al180": [1.32, -4.8, 3.62], "O262": [3.03, -2.49, 5.1], "Al146": [-3.78, -3.02, 4.27], "O122": [-4.65, -1.43, 4.78], "Al183": [-5.25, -0.35, 6.04]}}, "change of HSE06's formation energy in a cell of twice the area, eV": -0.12, "higher_forms_without_the_electronic_search": {"r²SCAN": [{"eV_higher": 0.37, "net_spin_moment_mu_B": 1, "new_bonds_angstrom": {"In12–O271": 2.12, "Zn44–O271": 1.98, "O134–Al171": 2.16}, "broken_bonds_angstrom": {"O134–Al179": 2.42}}]}}, {"charge": "−2", "formation_energy_eV": {"HSE06": 4.43, "HISS": 5.33, "r²SCAN": 2.33}, "in_HSE06": {"net_spin_moment_mu_B": 0, "atoms": [{"atom": "O271", "bonds_angstrom": {"Ga18": 1.836, "Ga11": 1.839, "Zn47": 1.986}, "bond_angles_degrees": [90.1, 130.0, 134.6], "iao_charge": -0.93}, {"atom": "In3", "bonds_angstrom": {"O268": 2.037, "O266": 2.143, "O138": 2.198, "O103": 2.222, "O216": 2.32, "O246": 2.392}, "iao_charge": 1.19, "iao_charge_in_the_clean_stack": 1.16}, {"atom": "O74", "bonds_angstrom": {"Zn44": 1.97, "In12": 2.012, "In10": 2.151}, "bond_angles_degrees": [91.9, 116.0, 152.0], "iao_charge": -1.0, "iao_charge_in_the_clean_stack": -0.92}, {"atom": "In6", "bonds_angstrom": {"O258": 2.103, "O266": 2.138, "O103": 2.152, "O78": 2.219, "O85": 2.242}, "iao_charge": 1.17, "iao_charge_in_the_clean_stack": 1.19}, {"atom": "O224", "bonds_angstrom": {"Zn50": 1.909, "Zn56": 1.952, "In36": 2.12}, "bond_angles_degrees": [94.8, 126.2, 129.2], "iao_charge": -1.15, "iao_charge_in_the_clean_stack": -1.1}, {"atom": "Ga11", "bonds_angstrom": {"O271": 1.839, "O193": 1.857, "O106": 1.942, "O264": 2.02, "O101": 2.041}, "iao_charge": 1.1, "iao_charge_in_the_clean_stack": 1.11}, {"atom": "O216", "bonds_angstrom": {"Al179": 1.809, "Al192": 1.928, "Zn47": 2.044, "In3": 2.32}, "bond_angles_degrees": [90.3, 94.4, 95.2, 114.0, 127.7, 130.8], "iao_charge": -0.97, "iao_charge_in_the_clean_stack": -1.0}, {"atom": "Ga18", "bonds_angstrom": {"O253": 1.831, "O271": 1.836, "O85": 1.853, "O246": 1.885}, "bond_angles_degrees": [93.0, 99.9, 105.0, 114.4, 116.1, 124.2], "iao_charge": 1.05, "iao_charge_in_the_clean_stack": 1.06}], "new_bonds_angstrom": {"In3–O216": 2.32, "In3–O246": 2.39, "In6–O78": 2.22, "Ga11–O264": 2.02, "Ga11–O271": 1.84, "Ga18–O271": 1.84, "Zn44–O104": 2.08, "Zn47–O271": 1.99, "Zn59–O138": 2.15, "O134–Al171": 2.01, "Al192–O216": 1.93}, "broken_bonds_angstrom": {"In3–O74": 3.37, "In6–O224": 3.54, "Ga11–O216": 3.69, "Ga18–O78": 3.17, "Zn44–O264": 2.86, "Zn59–O266": 2.59, "O98–Al192": 2.3, "O134–Al179": 2.82}, "largest_move_of_a_host_atom_angstrom": {"within 5 Å": 1.23, "beyond": 0.55}, "included_correction_for_periodic_images_eV": 0.16, "near_atoms_angstrom": {"O253": [-0.24, 0.31, -0.05], "Ga18": [1.2, 1.44, -0.05], "Zn53": [-0.58, -0.77, -1.64], "Ga8": [-1.42, 0.15, 1.32], "O83": [-0.85, -1.37, 2.18], "O129": [1.13, -0.58, -2.43], "O271": [2.12, 1.04, 1.48], "O218": [-2.27, 0.03, -1.94], "O74": [1.38, -2.72, -0.33], "O204": [-1.16, 1.56, 2.5], "O85": [2.23, 1.81, -1.55], "In12": [0.3, -3.01, 1.35], "O246": [0.81, 3.2, 0.52], "O130": [-2.41, 2.63, 0.28], "O81": [-0.62, -2.71, -2.44], "O78": [-0.52, 3.05, -2.18], "O193": [3.74, -0.75, 0.19], "Zn47": [1.49, 2.73, 2.31], "In10": [1.56, -2.57, -2.47], "Ga11": [3.58, 0.01, 1.88], "Zn44": [3.33, -2.58, -0.09], "In6": [1.56, 3.84, -2.24], "O101": [3.07, 0.12, 3.85], "O264": [4.09, -1.83, 2.56], "O216": [3.27, 3.68, 1.97], "O268": [1.11, -4.87, 1.86], "O103": [0.58, 5.3, -1.0], "In3": [2.22, 5.13, 0.48], "O258": [1.87, 3.2, -4.22], "O106": [5.11, 1.18, 2.16], "O138": [3.84, -4.39, 0.56], "O266": [3.28, 4.73, -1.34], "Al179": [4.92, 2.95, 1.94], "In36": [-5.46, 1.41, -3.44], "Al192": [3.44, 4.38, 3.76], "O224": [4.79, 3.39, -3.61], "Zn56": [-4.57, 4.24, -2.95], "Zn50": [3.55, 4.01, -4.91]}}, "higher_forms_without_the_electronic_search": {"r²SCAN": [{"eV_higher": 0.82, "net_spin_moment_mu_B": 0, "new_bonds_angstrom": {"In12–O271": 2.07, "In25–O264": 2.4, "Zn44–O271": 1.94, "O122–Al146": 1.89, "Al167–O200": 2.16, "Al178–O271": 1.72}, "broken_bonds_angstrom": {"Zn44–O264": 2.6, "O122–Al178": 3.59, "Al184–O200": 2.61}}, {"eV_higher": 1.45, "net_spin_moment_mu_B": 0, "new_bonds_angstrom": {"Ga11–O271": 1.84, "In12–O271": 2.13, "In31–O106": 2.23, "Zn44–O271": 2.02, "O134–Al171": 1.98}, "broken_bonds_angstrom": {"Ga11–O106": 2.68, "In31–O206": 3.41, "O134–Al179": 2.84}}, {"eV_higher": 1.68, "net_spin_moment_mu_B": 0, "new_bonds_angstrom": {"In12–O271": 1.98, "Zn41–O74": 2.2, "Zn44–O271": 1.85, "Al147–O259": 1.77}, "broken_bonds_angstrom": {"In12–O259": 2.65, "Zn44–O74": 2.99, "O97–Al187": 2.46, "Al147–O233": 3.07, "Al150–O236": 2.93, "Al159–O249": 2.47, "Al168–O250": 2.63}}]}}], "agreement_of_the_functionals": {"formation_energies_of_one_sign": "3 of 5"}, "run_times": ["r²SCAN relaxation in our DFT code, 19 runs (270 to 271 atoms): 64 to 835 s each on 16 vCPUs (AMD EPYC, Intel Xeon, Intel Xeon 6975P-C).", "search of the defect's forms with the learned potential PET-MAD, 2 runs (271 atoms): 324 to 343 s each on 16 vCPUs (Intel Xeon).", "r²SCAN single point with a search for lower states in our DFT code, 6 runs (270 to 271 atoms): 129 to 290 s each on 16 vCPUs (AMD EPYC, Intel Xeon 6975P-C).", "r²SCAN rough single points on the proposed forms in our DFT code, 8 runs (271 atoms): 87 to 281 s each on 16 vCPUs (AMD EPYC, Intel Xeon).", "relaxations with a learned potential, and not DFT, 10 runs (271 atoms): 6 to 21 s each on one shared H100.", "r²SCAN relaxation in our DFT code, 25 runs (270 to 271 atoms): 13 to 35 s each on one H100.", "r²SCAN single point with a search for lower states in our DFT code, 5 runs (271 atoms): 13 to 15 s each on one H100.", "HSE06 relaxation in our DFT code, 2 runs (270 to 540 atoms): 25 to 32 s each on one H200.", "HSE06 single point with a search for lower states in our DFT code (270 atoms): 598 s on 32 vCPUs (AMD EPYC).", "HSE06 relaxation in our DFT code, 13 runs (271 to 541 atoms): 20 to 377 s each on one H100.", "HSE06 single point with a search for lower states in our DFT code, 8 runs (271 atoms): 37 to 114 s each on one H100.", "HISS single point with a search for lower states in our DFT code, 5 runs (271 atoms): 58 to 85 s each on one H100.", "HISS single point with a search for lower states in our DFT code (270 atoms): 909 s on 32 vCPUs (Intel Xeon).", "TASK single point with a search for lower states in our DFT code, 5 runs (271 atoms): 13 to 19 s each on one H100.", "TASK single point with a search for lower states in our DFT code (270 atoms): 136 s on 16 vCPUs (AMD EPYC)."]}